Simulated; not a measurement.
{"material": "amorphous Ge₂As₃Se₅", "defect": "electrons trapped by the film itself, singly and as a closed-shell pair", "method": "These results are calculated by density functional theory, in the hybrid HSE06 unless a key names another functional. The film is modelled by 6 periodic cells, with no surface, which were chosen from 10 for a low energy and a wide gap. First a learned NEP potential quenched them from the melt at about 0.5 K/ps under 0.3 GPa, and the learned PET-MAD-S 1.6 annealed those. r²SCAN then aged each by keeping whichever of over 100 local disturbances lowered it, and r²SCAN+rVV10 relaxed it to zero stress. Plain r²SCAN then relaxed its atoms once more. Each site is one cell, with the deepest trap that was found in it at each charge. A pair can lie elsewhere than a single carrier, or switch several bonds, so U needn't be one trap's. A plane-wave PAW code relaxed each charge at fixed volume and spin, first in r²SCAN (500 eV) from distorted starts and from the neighbouring charges' structures, and then in HSE06 (450 eV) from the best of those, at Γ. Spin–orbit coupling and zero-point motion are left out. Charged cells have Kumagai and Oba's correction, and vertical levels that of Gake et al., both in our own code, with the film's dielectric constants from perturbation theory in r²SCAN, at Γ in one to three of its cells.", "known_error": "The cell's size and the search weren't tested for this film. In oxides and nitrides each moved a site's level in HSE06 by about 0.2 eV, which is as large as many of these depths. A pair of carriers is seldom located here, and counts as trapped even where it isn't located.", "check_against_measurements": "Only one quantity was checked in a chalcogenide glass. In As₂Se₃, HSE06's U of a trapped electron or hole averaged −0.39 eV, with a standard deviation of 0.31 over 12 values, against −0.72 for native defects from photoconductivity. That has the right sign, but misses our bar of 0.3 eV, and the measured defects needn't be these.", "definitions": "A level is the Fermi level at which two relaxed charges are equal in energy, whatever barrier lies between them. A vertical level keeps the atoms of its first charge, and has no attraction between electron and hole. Each method's edges are its own highest filled and lowest empty levels of the same cell with nothing added. They can be tail states, and they and the film's own traps can lie on the miscoordinated atoms that a fast quench leaves. U is the level at which a charge gains an electron less that at which it loses one. A carrier counts as spread if under about half of it lies in a sphere of 15 atoms' volume. So small a cell can't hold a shallow, hydrogen-like state. A state with no unpaired electron is spin-restricted. Each method has its own state of each charge, which is the lowest that it found, except that one with a spread carrier has to be 0.7 eV lower to count. Charges that weren't tried can be lower, as the film itself can trap further carriers. A bond is any contact within 0.45 Å of the covalent radii's sum that no third atom bridges at over 80°. An atom's spin or share is that in its Voronoi cell.", "charges_tried": ["0", "−1", "−2"], "site": "3 of 6", "the_host_cells_atoms_by_number_of_bonds_in_r2scan": {"As": {"3": 29, "4": 1}, "Ge": {"3": 1, "4": 19}, "Se": {"2": 50}}, "structure_before_relaxing_made_from_the_r2scan_host": {"lattice_angstrom": [[13.87, -0.683, -0.102], [-0.672, 14.172, -0.225], [-0.113, -0.237, 14.818]], "positions_angstrom": {"As1": [4.87, 3.48, 9.71], "As2": [0.04, 8.11, 13.06], "As3": [1.42, 1.25, 13.72], "As4": [9.1, 7.71, 2.28], "As5": [6.53, 4.85, 8.42], "As6": [11.47, 7.49, 2.98], "As7": [12.2, 10.56, 8.61], "As8": [12.13, 0.99, 12.36], "As9": [0.29, 12.44, 7.86], "As10": [3.29, 4.14, 4.8], "As11": [3.9, 8.94, 14.1], "As12": [5.88, 8.22, 8.51], "As13": [10.21, 12.66, 4.61], "As14": [12.06, 2.67, 10.52], "As15": [3.41, 7.49, 4.15], "As16": [6.19, 10.63, 9.1], "As17": [8.5, 1.22, 4.91], "As18": [8.05, 1.96, 14.54], "As19": [5.9, 7.46, 3.43], "As20": [12.37, 8.88, 1.07], "As21": [6.38, -0.84, 12.16], "As22": [10.3, 1.35, 0.67], "As23": [7.99, 1.05, 12.22], "As24": [3.72, 10.69, 8.84], "As25": [1.29, 13.62, 9.85], "As26": [0.93, 3.2, 4.78], "As27": [11.67, 12.46, 10.06], "As28": [1.44, 4.64, 8.85], "As29": [2.57, 5.54, 2.84], "As30": [-0.57, 3.4, 6.72], "Ge31": [7.99, 7.59, 9.61], "Ge32": [-0.19, 10.19, 10.34], "Ge33": [0.14, 6.5, 9.84], "Ge34": [6.24, 9.88, 11.46], "Ge35": [11.79, -0.5, 8.23], "Ge36": [5.96, 1.59, 7.14], "Ge37": [3.16, 3.83, 0.87], "Ge38": [3.41, 13.15, 8.55], "Ge39": [1.63, 14.5, 0.72], "Ge40": [7.41, 8.32, 6.57], "Ge41": [10.75, 3.59, 4.01], "Ge42": [9.33, 10.43, 4.11], "Ge43": [10.03, -0.29, 12.34], "Ge44": [0.28, 5.3, 3.78], "Ge45": [1.1, 11.53, 2.73], "Ge46": [2.69, 11.64, 5.31], "Ge47": [12.43, 5.07, 6.56], "Ge48": [3.49, 4.91, 13.42], "Ge49": [6.71, 6.58, 0.13], "Ge50": [5.07, 0.0, 14.04], "Se51": [2.94, 12.54, 14.67], "Se52": [-0.12, 13.37, 1.88], "Se53": [11.13, 2.65, 13.77], "Se54": [12.21, 4.27, 2.26], "Se55": [0.41, 11.06, 4.97], "Se56": [11.88, 5.83, 8.74], "Se57": [7.79, 3.03, 7.46], "Se58": [2.74, 13.77, 6.33], "Se59": [6.17, 8.9, 0.27], "Se60": [2.75, 6.93, 14.67], "Se61": [0.03, 7.09, 5.36], "Se62": [3.87, 10.0, 6.52], "Se63": [0.86, 3.43, 0.07], "Se64": [9.46, 8.16, 7.78], "Se65": [9.03, -0.66, 3.5], "Se66": [0.88, 9.51, 1.56], "Se67": [0.56, 2.9, 10.32], "Se68": [11.75, 1.69, 5.06], "Se69": [6.55, 11.48, 13.2], "Se70": [6.66, 0.8, 0.96], "Se71": [5.49, 14.31, 8.79], "Se72": [3.92, 2.78, 7.59], "Se73": [9.75, 13.12, 14.34], "Se74": [9.09, 10.12, 1.78], "Se75": [3.39, 5.38, 10.05], "Se76": [8.27, 8.65, 11.69], "Se77": [5.95, 5.45, 2.1], "Se78": [3.74, 1.74, 13.02], "Se79": [10.85, 1.62, 8.73], "Se80": [12.15, 8.58, 11.75], "Se81": [4.28, 8.56, 11.74], "Se82": [-0.06, 0.17, 7.05], "Se83": [9.1, 6.67, 0.13], "Se84": [3.48, 6.15, 6.15], "Se85": [3.43, 11.86, 3.08], "Se86": [9.32, 12.59, 6.84], "Se87": [8.14, 5.29, 10.12], "Se88": [7.19, 10.24, 5.2], "Se89": [6.13, 0.73, 4.95], "Se90": [9.37, 12.04, 10.62], "Se91": [10.27, 5.22, 5.63], "Se92": [12.47, 6.57, 14.66], "Se93": [0.03, 5.89, 12.12], "Se94": [1.32, 11.76, 11.37], "Se95": [7.03, 6.38, 5.24], "Se96": [11.07, 8.97, 4.83], "Se97": [1.27, 8.53, 9.41], "Se98": [5.92, 5.11, 13.1], "Se99": [8.58, 3.01, 3.27], "Se100": [3.48, 1.88, 2.33]}}, "gap_in_hse06_ev": 1.65, "gap_in_r2scan_ev": 1.15, "levels": [{"charges": "0/−1", "above_valence_edge_in_hse06_ev": 1.22, "below_conduction_edge_in_hse06_ev": 0.43, "above_valence_edge_in_r2scan_ev": 0.86}, {"charges": "−1/−2", "above_valence_edge_in_hse06_ev": 0.97, "below_conduction_edge_in_hse06_ev": 0.68, "above_valence_edge_in_r2scan_ev": 0.67}, {"charges": "0/−2", "above_valence_edge_in_hse06_ev": 1.09, "below_conduction_edge_in_hse06_ev": 0.56, "above_valence_edge_in_r2scan_ev": 0.76}], "vertical_levels": [{"from_charge": "−1", "to_charge": "0", "above_valence_edge_in_hse06_ev": 0.49, "below_conduction_edge_in_hse06_ev": 1.17}, {"from_charge": "−1", "to_charge": "−2", "above_valence_edge_in_hse06_ev": 1.28, "below_conduction_edge_in_hse06_ev": 0.37}, {"from_charge": "−2", "to_charge": "−1", "above_valence_edge_in_hse06_ev": 0.69, "below_conduction_edge_in_hse06_ev": 0.96}], "u_by_charge_in_hse06_ev": {"−1": -0.25}, "states_in_hse06": [{"charge": "0", "unpaired_electrons": 0, "lowest_of_the_charges_tried_at_fermi_levels": "below 1.09 eV", "unpaired_electrons_tried_in_either_method": [0], "starts": {"HSE06": 1, "r²SCAN": 5}, "largest_force_ev_per_angstrom": 0.035, "relaxed_positions_of_atoms_that_moved_over_0.15_angstrom": {"Se66": [0.86, 9.65, 1.46]}}, {"charge": "−1", "unpaired_electrons": 1, "carriers": "bound", "correction_included_in_hse06_ev": 0.08, "shortest_new_or_shortened_bonds_of_the_film": ["As28–As30 at 2.48 Å"], "atoms_with_most_spin": [{"atom": "Ge48", "spin": 0.17, "bonds": "Se at 2.39, Se at 2.46, Se at 2.50, Ge at 2.75 Å"}, {"atom": "Se75", "spin": 0.14, "bonds": "As at 2.38, Ge at 2.50 Å"}, {"atom": "Se100", "spin": 0.11, "bonds": "Ge at 2.36, Ge at 2.47 Å"}, {"atom": "Ge37", "spin": 0.1, "bonds": "Se at 2.45, Se at 2.47, As at 2.69, Ge at 2.75 Å"}], "other_minima": [{"uncorrected_energy_over_this_in_hse06_ev": 0.11, "unpaired_electrons": 1}], "unpaired_electrons_tried_in_either_method": [1], "starts": {"HSE06": 6, "r²SCAN": 17}, "largest_force_ev_per_angstrom": 0.037, "relaxed_positions_of_atoms_that_moved_over_0.15_angstrom": {"As1": [5.04, 3.38, 10.09], "As5": [6.41, 4.9, 8.67], "As10": [3.14, 4.11, 5.03], "As11": [3.99, 8.79, 13.92], "As13": [10.14, 12.8, 4.59], "As14": [11.84, 2.65, 10.5], "As26": [0.72, 3.25, 5.07], "As28": [1.15, 4.54, 8.69], "As29": [2.5, 5.38, 3.0], "As30": [-0.54, 3.64, 7.13], "Ge36": [5.9, 1.68, 7.29], "Ge44": [0.18, 5.3, 3.9], "Ge46": [2.69, 11.78, 5.26], "Ge48": [3.93, 4.77, 13.43], "Ge49": [6.83, 6.56, 0.23], "Se52": [-0.16, 13.26, 1.65], "Se55": [0.43, 11.22, 4.89], "Se56": [11.77, 6.12, 8.71], "Se57": [7.7, 3.14, 7.67], "Se60": [2.84, 6.76, 14.38], "Se63": [0.99, 3.48, -0.06], "Se65": [8.84, -0.63, 3.65], "Se67": [0.33, 2.97, 10.33], "Se68": [11.77, 1.54, 4.71], "Se72": [3.91, 2.84, 7.97], "Se75": [3.39, 4.84, 11.0], "Se76": [8.39, 8.78, 11.56], "Se78": [3.8, 1.62, 12.92], "Se79": [10.62, 1.47, 8.8], "Se81": [4.48, 8.38, 11.62], "Se83": [9.2, 6.67, 0.26], "Se89": [6.08, 0.93, 5.06], "Se93": [-0.09, 5.88, 12.03], "Se98": [6.29, 5.09, 13.14], "Se100": [3.37, 1.76, 2.32]}}, {"charge": "−2", "unpaired_electrons": 0, "carriers": "paired, and not located", "lowest_of_the_charges_tried_at_fermi_levels": "above 1.09 eV", "correction_included_in_hse06_ev": 0.42, "shortest_new_or_shortened_bonds_of_the_film": ["As28–As30 at 2.47 Å"], "unpaired_electrons_tried_in_either_method": [0], "starts": {"HSE06": 1, "r²SCAN": 38}, "largest_force_ev_per_angstrom": 0.015, "relaxed_positions_of_atoms_that_moved_over_0.15_angstrom": {"As1": [5.03, 3.35, 10.02], "As3": [1.43, 1.06, 13.67], "As4": [9.07, 7.78, 2.42], "As5": [6.42, 4.84, 8.61], "As6": [11.4, 7.42, 3.13], "As10": [3.11, 4.18, 4.99], "As11": [3.9, 8.71, 13.98], "As13": [10.14, 12.81, 4.58], "As14": [11.89, 2.65, 10.51], "As15": [3.31, 7.48, 4.27], "As19": [5.76, 7.47, 3.51], "As20": [12.44, 8.67, 1.18], "As26": [0.71, 3.31, 5.05], "As28": [1.18, 4.56, 8.68], "As29": [2.47, 5.52, 2.98], "As30": [-0.52, 3.65, 7.14], "Ge37": [3.27, 3.6, 1.08], "Ge39": [1.65, 14.23, 0.62], "Ge44": [0.18, 5.39, 3.93], "Ge45": [1.14, 11.3, 2.66], "Ge47": [12.32, 5.16, 6.67], "Ge48": [3.92, 4.58, 13.38], "Se51": [3.12, 12.39, 14.61], "Se52": [-0.14, 12.87, 1.44], "Se54": [12.18, 4.41, 2.31], "Se56": [11.77, 6.1, 8.78], "Se57": [7.72, 3.1, 7.58], "Se60": [2.85, 6.64, 14.36], "Se61": [-0.11, 7.2, 5.46], "Se63": [1.06, 3.29, -0.01], "Se65": [8.85, -0.63, 3.62], "Se66": [0.92, 9.15, 1.75], "Se67": [0.39, 2.99, 10.34], "Se68": [11.75, 1.54, 4.7], "Se70": [6.44, 1.19, 0.89], "Se72": [3.91, 2.8, 7.89], "Se75": [3.52, 4.93, 10.88], "Se76": [8.38, 8.73, 11.59], "Se77": [5.81, 5.49, 2.17], "Se78": [3.65, 1.35, 12.69], "Se79": [10.66, 1.48, 8.8], "Se81": [4.45, 8.43, 11.65], "Se83": [9.12, 6.65, 0.34], "Se84": [3.38, 6.2, 6.29], "Se89": [6.08, 0.9, 5.01], "Se90": [9.49, 12.01, 10.74], "Se91": [10.21, 5.08, 5.66], "Se98": [6.29, 5.16, 13.12], "Se100": [3.24, 1.49, 2.44]}}], "converged_relaxations_on_16_vcpus": {"HSE06": {"count": 8, "median_seconds": 556, "longest_seconds": 974}, "r²SCAN": {"count": 60, "median_seconds": 76, "longest_seconds": 152}}}